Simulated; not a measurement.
{"formula": "Y2Mo4O15", "space_group": "P2_1/c", "property": "point defect", "of": {"defect": "N on O's site", "site": ["O", "4e", 0.2557, 0.6352, 0.3843]}, "method": {"name": "r²SCAN supercell at one k-point, searched from several starting structures in PBEsol, corrected for its size, and set against HSE06's band edges", "program": "VASP 6.6.1, with our DFT code for the band edges and the permittivity, our DFT code for the search for higher spins, and pydefect 0.10.1 for the correction", "known_error": "Twenty-four acceptors' levels were 0.26 eV from measured ones on average, and mostly too deep; formation energies were 0.5 eV off for Schottky and Frenkel pairs, nearly all in halides, and a like calculation of neutral oxygen vacancies was 0.8 eV off."}, "notes": ["The remaining notes are on the crystal's structure and ground state.", "In a wide-gap oxide of Ti, V, Nb, Ta, Mo or W, the gap in r²SCAN is typically 0 to 15% below the measured edge of absorption, by our tests."], "caution": "Some of these results are doubtful; see the notes after them.", "structure": {"cell": {"a": 6.818, "b": 9.605, "c": 10.587, "beta": 105.27}, "sites": [["Y", "4e", 0.2892, 0.0231, 0.7246], ["Mo", "4e", 0.1196, 0.0962, 0.1551], ["Mo", "4e", 0.4195, 0.7435, 0.9893], ["O", "2a", 0, 0, 0], ["O", "4e", 0.0523, 0.0292, 0.2914], ["O", "4e", 0.1108, 0.2227, 0.6461], ["O", "4e", 0.2557, 0.6352, 0.3843], ["O", "4e", 0.2814, 0.6529, 0.0821], ["O", "4e", 0.3767, 0.0567, 0.1812], ["O", "4e", 0.3802, 0.168, 0.9006], ["O", "4e", 0.4791, 0.1266, 0.6039]], "relaxed_in": "r²SCAN", "starting_structure": "a measured one from the Crystallography Open Database"}, "values": {"host_band_gap_eV": 4.8, "stable_charges": null, "transition_levels": [{"charges": "+3/+2", "above_valence_band_eV": null, "below_conduction_band_eV": null}, {"charges": "+2/0", "above_valence_band_eV": null, "below_conduction_band_eV": null}, {"charges": "0/-1", "above_valence_band_eV": 2.48, "below_conduction_band_eV": 2.32}], "formation_energy_with_fermi_level_at_valence_band_top_eV": {"+3": null, "+2": null, "+1": null, "0": 4.28, "-1": 6.76}, "formation_energy_with_fermi_level_in_mid_gap_eV": 4.28, "growth_for_these_energies": {"favours_the_defect": "most", "chemical_potentials_from_elements_at_0_K_eV": {"N": -1.03, "O": -1.67}, "in_equilibrium_with": ["N₂ gas at 1000 K and 1 bar", "solid Y₂Mo₃O₁₂ (structure by analogy)", "solid Mo₄O₁₁ from OQMD"]}, "unpaired_electrons": {"+3": null, "+2": null, "0": 1, "-1": 0}, "capture_of_a_carrier": {"charge_before": -1, "captures": "hole", "zero_phonon_line_eV": 2.48, "relaxation_energy_eV": 0.9, "mean_phonon_energy_meV": 68, "huang_rhys_factor": 13.2, "classical_barrier_to_nonradiative_capture_eV": 0.7, "emission_peak_if_radiative_eV": 1.58, "emission_width_at_300_K_eV": 0.62}}, "ground_state": {"method": "r²SCAN", "program": "our DFT code", "energy_above_hull_meV_per_atom": 0, "magnetic_order": "none"}, "notes_on_the_results": {"notes": ["Charges from +3 to −1 were calculated, in a supercell of 84 atoms whose images lie 11.0 Å apart. There, at one mean-value k-point, away from Γ, VASP relaxed 18 defect structures with PBEsol, and then, with r²SCAN, the best at each charge that the defect held. A relaxation stops, often at its first step in the second functional, once it is predicted to gain under 4 meV more in the first or 8 meV in the second, and that gain is counted. One that runs out of steps may have up to 50 meV left. The size correction (after Kumagai and Oba) uses a static permittivity of 8.0 to 9.1 by axis. Of three sites it is on the one that is lowest at a charge of −1, by 0.18 and 0.19 eV in PBEsol. Its other charges were started only there, and on another site its levels may differ. Of the eight sites that O has, only three were calculated.", "Aligned by the mean electrostatic potential, HSE06's valence-band top lies 0.69 eV below r²SCAN's, and its conduction-band bottom 0.35 eV above r²SCAN's, whose gap is 3.76 eV with the supercell's settings. Unless it is said below, a deep level stays put while those edges move, so its depth changes by that edge's shift.", "A charge between +2 and 0 may be stable too.", "At a charge of −1, it has 2 Mo at 1.78 to 2.22 Å and 1 Y at 2.34 Å, where O had 1 Mo at 1.79 Å and 1 Y at 2.33 Å. At a charge of 0, with one unpaired electron and 62% of the atoms' spin on one N, it has 2 Mo at 1.87 to 2.33 Å and 1 Y at 2.43 Å, where O had 2 Mo at 1.79 to 2.51 Å and 1 Y at 2.33 Å. At a charge of +2, with one unpaired electron and 80% of the atoms' spin on one N and one O, it has 1 O at 1.32 Å, 1 Mo at 1.96 Å and 1 Y at 2.37 Å, where O had 1 Mo at 1.79 Å and 1 Y at 2.33 Å, and lies 0.4 Å off the site, and one O atom has moved 1.3 Å towards the defect's site. At a charge of +3, with two unpaired electrons and 82% of the atoms' spin on one N and one O, it has 1 O at 1.23 Å, where O had 1 Mo at 1.79 Å and 1 Y at 2.33 Å (of which 1 Y is now 2.73 Å away and 1 Mo is now 2.02 Å away), and lies 0.8 Å off the site, and one Mo atom has moved 1.5 Å away from the defect's site.", "At a charge of +1 it or the atoms near it can rearrange, but the best such structure that was found didn't come out stable: it has 1 O at 1.49 Å, 1 Mo at 1.98 Å and 1 Y at 2.40 Å, where O had 1 Mo at 1.79 Å and 1 Y at 2.33 Å, and lies 0.4 Å off the site, and one O atom has moved 1.2 Å towards the defect's site.", "Where a closed shell's last filled and first empty orbitals lay close in energy and were at least partly localised, our DFT code relaxed it in r²SCAN both without spin and as a triplet. For the charge of +3, where they lay 0.94 eV apart, the triplet was then relaxed in VASP too, and there it lies 0.52 eV lower than the closed shell, and so takes its place. No state with opposed spins and no net moment was sought.", "At a charge of −1 the defect can capture a hole from the valence-band top, which frees 2.48 eV. The atoms then move, by 2.7 amu^½ Å in mass-weighted distance, and give 0.90 eV to phonons, so the emission peaks at 1.58 eV. Of that relaxation, 0.31 eV is the correction for the cell's size, mostly for the ions' polarisation beyond it. The motion and its forces are only those within the cell. By the forces that set off that motion, the phonons' mean energy is 68 meV, and so the Huang–Rhys factor is 13. That makes the band 0.58 eV wide at half its height in the cold, and 0.62 eV at 300 K. The two states' parabolas cross 0.70 eV up, which is the classical barrier to capture without light. Any error in HSE06's gap passes into these energies. Stiff modes rule the phonons' mean energy, so the Huang–Rhys factor is a lower bound. The hole is taken from its band's edge, though by this method it first traps itself in this crystal, by 0.76 eV, which would lower the zero-phonon line by as much. In our tests in GaN, this method's emission peaks were 0.15 to 0.9 eV too low.", "N₂ and O₂ are taken as no richer than at 1000 K and 1 bar, and all else is at 0 K. With the Fermi level near enough to the valence-band top its energy is below zero, so it would form until it had pushed the Fermi level back.", "No charge more positive than +3 was calculated, though it may reach one, so a level may be missing, and the formation energy too high. Each charge's spin was chosen at a k-point that splits degenerate levels, and in PBEsol unless another came close there or a triplet was run as above, so a higher one may be the true one. Only the nearest neighbours are listed, so longer bonds may be left out. In such a compound of Mo, HSE06's gap may be too wide as well as too narrow, and the levels' depths err with it. The edges' error also passes into the formation energies of charged states, and of those with a shallow or localised carrier.", "With two or more holes, this defect may have a lower structure than the search found, since the atoms around it can then bond or move in more ways than were tried. So the values that this is likeliest to change aren't given, and the others are for the structures that were found."]}, "run_times": {"this_property": ["Our DFT code, r²SCAN single point (42 atoms, 20 k-points): 65 s on 4 vCPUs (Intel Xeon Platinum 8259CL).", "Our DFT code, HSE06 single point with band energies (42 atoms, 12 k-points, bands at 2 k-points): 2.4 min on 32 vCPUs (AMD EPYC).", "Our DFT code, r²SCAN single point with band energies (42 atoms, 36 k-points, bands at 4 k-points): 15 s on 16 vCPUs (AMD EPYC).", "Our DFT code, r²SCAN DFPT Γ-point phonons, permittivity and Born charges with their ground state (42 atoms, 20 k-points, further k-points of its own for the field's response): 2.8 min on 16 vCPUs (AMD EPYC).", "pydefect, finite-size charge corrections, 22 runs: 2 to 3 s each on 4 vCPUs (AMD EPYC), summing to 55 s.", "Our DFT code, r²SCAN relaxation of a supercell's atoms, to compare its spins, 2 runs (84 atoms, 1 k-point): 2.3 min (3 steps) and 11 min (spin-polarised, 9 steps) on 4 vCPUs (Intel Xeon).", "Its runs, timed or not, include those on the perfect crystal, and any on an element, but not those behind its hull of competing phases."]}}